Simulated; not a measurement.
{"what": "Modifying a surface, as before an etch: added HCl, on a rearranged form of hydroxylated hexagonal La₂O₃(0001), with OH", "coverage": "4 HCl molecules in the cell, which is 3.3 per nm², or 4/9 for each (1×1) cell of the unreconstructed face", "series": "The coverage changes, through 1, 2, 4, 6 and 8 in the cell.", "method": "Plane-wave PAW DFT in our DFT code, with a smooth cutoff centred on 570 eV, a Γ-centred 2×2 mesh, a dipole correction, and Gaussian smearing of 0.02 eV, extrapolated to zero. Slabs and gases were relaxed in r²SCAN+rVV10. RPBE, rev-vdW-DF2 and HSE06 are single points on the r²SCAN+rVV10 structures and lattice, and of those only rev-vdW-DF2 has dispersion. The cell keeps the untreated lattice, so a modified layer can be strained. Energies have no zero-point, thermal or spin–orbit terms, and none is a barrier. Each slab's energy had a search for lower electronic states, spin-polarised ones included (a lighter one in HSE06). Each gas is the lowest of a few shapes, in each functional's own lowest spin, which needn't be the measured ground state.", "starting_surface": "La₃₆H₁₂O₆₀, over 120.3 Å². The slab was cut from the bulk crystal, with 2 layers of five planes, of which the lowest is held. Water was split on it, at places that were sought with the learned potential PET-MAD and ranked in r²SCAN+rVV10. Its top layer is an oxyhydroxide, with one OH in twelve buried. Its back is bare and relaxed. The ending has many forms. This is the lowest that a search found in this cell, and an adsorbate may bring about a lower one. All that, and any count in its name, describes the surface as it was first made. A further search with nothing added, on learned potentials and then in DFT, found a rearranged form, which is the start here. Its energy against the first, in eV a cell, is -0.18 in r²SCAN+rVV10, +0.01 in RPBE and -0.14 in rev-vdW-DF2. Back bonds broken: none. New ones: none. A real surface needn't have this form.", "search": "Basin hopping with short anneals, on the learned potentials PET-MAD-XS and PET-MAD-S (1.6), which have no spin, tried 6,732 structures, with the added atoms on the surface, in its bonds and beneath it. From the lowest, 200 more were tried on another learned potential. The lowest from a search that began on the surface as it was first made was a start and a candidate too. The lowest structures at a neighbouring coverage (after a further search) and with other added elements were also tried here, first on a learned potential. The structure shown was missed by this coverage's own search, and found by a further search from a neighbouring coverage's lowest. The surface's own atoms could move, but none was added or lost. A structure didn't count if a molecule had come off (but for a hydride that hydrogen bonds hold), if two like added atoms had bonded, if one lay among the held atoms, or if it stood over 6 Å above the starting top. DFT calculated 26 of them and relaxed 22, with PET-MAD-S choosing the optimiser's steps. The lowest in this cell needn't be the real surface's form, nor one that it can reach.", "known_errors": "This surface's values haven't been checked against measurements. On elemental metals, r²SCAN+rVV10 overbound 14 measured adatoms by a mean 12% of their bonds (0.41 eV), and RPBE erred by 5%. Against nine measured enthalpies of reactions among main-group gases, the bare electronic energies were off by a mean 2% (0.16 eV) in r²SCAN+rVV10, 8% in RPBE, 5% in rev-vdW-DF2 and 2% in HSE06. Against four of tungsten's fluorides, which also lack spin–orbit coupling, r²SCAN+rVV10 overbound by a mean 7% (0.9 eV). Removal energies haven't been checked against measurements, and aren't etch rates. They can jump by several eV between coverages, with how well the hole heals. Of about 1,600 whose remaining atoms another calculation also reached, a fifth were over 10% lower with the rest in its lowest known form. RPBE's removal energies can be far below the others'. In one test each on Si, TiN and HfO₂, relaxing the slabs in RPBE at its own volume raised them by 1, 5 and 19% (up to 0.65 eV), which closed under a fifth of that difference. A second search, twice as hard and from another seed, ended over 0.05 eV a cell above or below the first in 3 of 78 plain overlayers, and in 33 of 76 rebuilt layers. Those 33 differed by a median 3% of the mean reaction energy (0.04 eV), and four by over 10%. On the same structures and one k-point, VASP differed from our DFT code by a mean 0.7% in both 173 reaction energies (0.01 eV) and 100 removal energies (0.03 eV). Lower structures can still have been missed. A rebuilt layer's shift of levels depends on the structure that its search ended in, which all the methods share. In 76 such layers a second search moved it by a mean 22% (0.24 eV) in r²SCAN+rVV10, and by up to 2 eV, with a change of sign. It moved 78 plain overlayers' shifts by a mean 4%, and seven of those by 0.05 to 0.5 eV.", "lowest_structure_in_r²SCAN+rVV10": "Back bonds broken in the cell: 12 (2 of them to the starting surface's bridging OH, NHₓ or F). Added atoms that lie beneath a neighbour, other than H on N, O or a halogen: 0. Atoms other than H, N, O, S and halogens that lie over 1.2 Å from the starting places that they best match: 2 La (up to 1.6 Å; 1 lifted by over 1.5 Å, and at most 1.6). Still whole: 0 of the 4 HCl. New bonds among the surface's own atoms: 9 La–O. These changes count from a shifted, turned or mirrored copy of the starting surface, which is nearer to this structure. New bonds to the starting surface's terminal groups aren't counted, though those can take part.", "reaction_energies_eV (negative is downhill)": [{"reaction": "HCl(g) → HCl(surface, split or whole)", "mean_from_the_starting_surface": {"r²SCAN+rVV10": -2.32, "RPBE": -1.58, "rev-vdW-DF2": -2.07, "HSE06": -2.02}, "methods_on_its_sign": "they agree", "mean_from_2_to_4_in_the_cell": {"r²SCAN+rVV10": -2.26, "RPBE": -1.53, "rev-vdW-DF2": -2.01, "HSE06": -1.93}}], "taking_off_an_atom": {"about": "The energy to take one atom of the surface into the gas, alone or with ligands from within 5 Å. PET-MAD-S ranked up to 12 unlike atoms that have enough within that reach, mostly with only their own and the nearest others, and DFT relaxed what the easiest of those left behind. That had no further search, so each value is an upper bound on its reaction's energy in this cell. A lone atom was taken from a modified site. Bonds and moves are net changes, since a like atom can drop into the hole. Only these products were tried.", "from_this_surface": [{"leaves_as": "LaCl₃(g)", "its_unpaired_electrons_in_r²SCAN+rVV10": 0, "energy_eV": {"r²SCAN+rVV10": 6.57, "RPBE": 3.79, "rev-vdW-DF2": 5.96, "HSE06": 5.27}, "methods_on_the_sign": "they agree", "bonds_cut": {"La–Cl": 6, "La–O": 5}, "net_bonds_gained_by_the_rest": {"La–O": 2}, "its_ligands": "It had 2 of its 3 ligands, and took 1 from other atoms.", "atoms_tried": 3, "largest_move_of_the_rest_Å": 2.42}, {"leaves_as": "H₂O(g)", "its_unpaired_electrons_in_r²SCAN+rVV10": 0, "energy_eV": {"r²SCAN+rVV10": 1.76, "RPBE": 1.79, "rev-vdW-DF2": 1.71, "HSE06": 1.92}, "methods_on_the_sign": "they agree", "bonds_cut": {"La–O": 3, "O–H": 1}, "net_bonds_gained_by_the_rest": {"La–Cl": 1, "La–O": 2}, "its_ligands": "It had 1 of its 2 ligands, and took 1 from other atoms.", "atoms_tried": 12, "largest_move_of_the_rest_Å": 2.44}]}, "the_modified_layer": {"about": "All in r²SCAN+rVV10, as means over each group. For the surface's own atoms, two numbers are the values before and after the modification. Bonds are judged by distance. A back bond joins two of the starting surface's atoms, other than H and terminal groups, and counts as broken once it's 25% longer or another atom has gone into it. ICOHP (more negative for a stronger covalent bond, and not a bond energy) and the bond order ICOBI come from our DFT code's own, still provisional projection, and compare only between bonds of the same elements. Bader's charges are left out where their basins are in doubt. Löwdin's depend on the projection, and show only trends. An H on an anion can lie near enough to La to count as bonded to it, here and in the removals, which is only a contact.", "added_atoms": [{"atoms": "2 Cl, bonded to 3 La", "height_over_those_Å": 1.85, "Bader_charge_e": -0.78, "Löwdin_charge_e": -0.36, "Cl–La": {"length_Å": 3.032, "range_Å": [2.89, 3.17], "ICOHP_eV": -2.15, "ICOBI": 0.33}}, {"atoms": "2 Cl, bonded to 2 La", "height_over_those_Å": 1.86, "Bader_charge_e": -0.78, "Löwdin_charge_e": -0.42, "Cl–La": {"length_Å": 2.969, "range_Å": [2.88, 3.03], "ICOHP_eV": -2.48, "ICOBI": 0.39}}, {"atoms": "3 H, bonded to 1 O", "height_over_those_Å": 0.59, "Bader_charge_e": 0.57, "Löwdin_charge_e": 0.35, "H–O": {"length_Å": 0.985, "ICOHP_eV": -9.52, "ICOBI": 0.72}}, {"atoms": "1 H, bonded to 1 La and 1 O", "height_over_those_Å": -0.3, "Bader_charge_e": 0.59, "Löwdin_charge_e": 0.36, "H–La": {"length_Å": 2.775, "ICOHP_eV": -0.18, "ICOBI": 0.01}, "H–O": {"length_Å": 0.982, "ICOHP_eV": -9.53, "ICOBI": 0.72}}], "lowest_and_highest_added_atom_over_the_starting_top_Å": [-3.61, 1.25], "mean_distance_to_the_nearest_like_added_atom_Å": {"Cl": 4.04, "H": 4.06}, "the_surface's_atoms": [{"atoms": "3 La, bonded to 1 Cl of the added atoms", "rise_Å": 0.75, "Bader_charge_e": [2.14, 2.14], "change_of_Löwdin_charge_e": 0.0, "back_bonds_an_atom": {"before": 6.7, "kept": 5.7, "broken": 1.0}, "kept_back_bonds": {"to": "O", "length_Å": [2.504, 2.508], "ICOHP_eV": [-3.14, -3.28], "ICOBI": [0.434, 0.472]}}, {"atoms": "2 La, bonded to 2 Cl of the added atoms", "rise_Å": 0.88, "Bader_charge_e": [2.14, 2.16], "change_of_Löwdin_charge_e": 0.0, "back_bonds_an_atom": {"before": 7.5, "kept": 5.5, "broken": 2.0}, "kept_back_bonds": {"to": "O", "length_Å": [2.571, 2.599], "ICOHP_eV": [-2.77, -2.88], "ICOBI": [0.385, 0.423]}}, {"atoms": "1 lifted La, bonded to 2 Cl of the added atoms", "rise_Å": 1.57, "Bader_charge_e": [2.1, 2.17], "change_of_Löwdin_charge_e": 0.07, "back_bonds_an_atom": {"before": 6.0, "kept": 4.0, "broken": 2.0, "new": {"O": 1.0}}, "kept_back_bonds": {"to": "O", "length_Å": [2.463, 2.452], "ICOHP_eV": [-3.49, -3.41], "ICOBI": [0.485, 0.494]}}, {"atoms": "1 La, bonded to 1 Cl and 1 H of the added atoms", "rise_Å": 0.05, "Bader_charge_e": [2.17, 2.15], "change_of_Löwdin_charge_e": -0.05, "back_bonds_an_atom": {"before": 7.0, "kept": 6.0, "broken": 1.0, "new": {"O": 2.0}}, "kept_back_bonds": {"to": "O", "length_Å": [2.531, 2.663], "ICOHP_eV": [-3.06, -2.39], "ICOBI": [0.429, 0.347]}}, {"atoms": "4 O, bonded to 1 H of the added atoms", "rise_Å": -0.18, "Bader_charge_e": [-1.4, -1.36], "change_of_Löwdin_charge_e": 0.01, "back_bonds_an_atom": {"before": 4.8, "kept": 3.8, "broken": 1.0, "new": {"La": 0.8}}, "kept_back_bonds": {"to": "La", "length_Å": [2.668, 2.738], "ICOHP_eV": [-2.35, -1.83], "ICOBI": [0.353, 0.247]}}], "broken_back_bonds_in_the_cell": 12}, "levels_eV": {"about": "The edges are the highest filled and lowest empty levels on the mesh, from the vacuum over the top face. The whole slab's are often states of its untreated back, so the upper half's take only levels with a third or more of their weight above about the starting slab's middle, and can jump by 1 eV or more as a level crosses that share. They are a thin slab's, which may be surface states, and aren't the bulk's ionisation energy or electron affinity.", "edges": {"r²SCAN+rVV10": {"before": {"whole_slab": [-4.64, -0.8], "upper_half": [-4.64, -0.8]}, "after": {"whole_slab": [-6.34, -1.92], "upper_half": [-6.71, -1.92]}}, "HSE06": {"before": {"whole_slab": [-5.26, -0.8], "upper_half": [-5.26, -0.8]}, "after": {"whole_slab": [-6.96, -1.63], "upper_half": [-7.36, -1.63]}}}, "rise_of_the_vacuum_level_over_the_held_atoms'_potential": {"r²SCAN+rVV10": 1.58, "RPBE": 1.58, "rev-vdW-DF2": 1.54, "HSE06": 1.58}}, "other_structures": {"others_that_r²SCAN+rVV10_relaxed_to_within_0.01_to_0.2_eV_a_cell": 1, "some_with_other_sites_or_bonds (which needn't be the next lowest)": [{"r²SCAN+rVV10_energy_above_this_one_eV_a_cell": 0.0, "added_atoms": "3 Cl bonded to 3 La; 3 H bonded to 1 La and 1 O; 1 Cl bonded to 2 La; 1 H bonded to 1 O. Broken bonds of the surface's own: 12. New ones: 10."}, {"r²SCAN+rVV10_energy_above_this_one_eV_a_cell": 0.5, "added_atoms": "2 Cl bonded to 2 La; 2 H bonded to 1 La and 1 O; 2 H bonded to 1 O; 1 Cl bonded to 1 La; 1 Cl bonded to 3 La. Broken bonds of the surface's own: 10. New ones: 7."}, {"r²SCAN+rVV10_energy_above_this_one_eV_a_cell": 0.66, "added_atoms": "3 H bonded to 1 O; 2 Cl bonded to 2 La; 1 Cl bonded to 1 La; 1 Cl bonded to 3 La; 1 H bonded to 1 La and 1 O. Broken bonds of the surface's own: 8. New ones: 7."}]}, "structure": {"about": "Relaxed in r²SCAN+rVV10, in Cartesian Å, and without its 45 deepest atoms.", "cell": [[11.786, 0.0, 0.0], [-5.893, 10.207, 0.0], [0.0, 0.0, 32.0]], "added": ["Cl 1.91 5.57 15.53", "Cl 6.16 3.51 14.78", "Cl -3.53 7.06 14.31", "Cl 9.70 3.13 14.23", "H 4.28 6.47 10.80", "H -1.41 3.58 10.71", "H 5.65 9.94 10.69", "H 4.51 0.15 10.68"], "others": ["H 1.98 2.89 14.72", "H 3.23 7.39 14.48", "H 0.52 7.52 14.34", "H -2.52 10.10 14.24", "H 0.08 0.92 14.09", "O 1.99 3.03 13.77", "O 3.69 7.28 13.64", "La 3.95 4.79 13.43", "O 0.25 7.39 13.42", "O 3.76 0.05 13.37", "La 0.05 4.84 13.31", "O 0.11 0.43 13.25", "O 2.23 10.16 13.06", "La 6.13 1.11 13.02", "La 5.92 8.14 12.78", "O 5.73 5.80 12.31", "La 7.88 4.75 12.20", "O 4.29 2.72 12.08", "La -1.82 8.11 12.07", "O -1.66 5.71 12.00", "La 9.70 1.19 11.96", "O 2.06 5.34 11.95", "La 2.05 1.43 11.90", "La 2.11 8.18 11.88", "O 7.52 2.49 11.79", "O -0.02 3.07 11.67", "O -4.04 8.54 11.42", "O 4.35 9.14 11.38", "O -0.05 9.64 11.37", "H 2.12 4.60 11.29", "H 4.71 3.10 11.29", "H 0.68 3.33 10.99", "H -0.28 6.29 10.82", "H -4.07 7.13 10.68", "H 6.40 3.05 10.68", "H 7.20 0.11 10.59", "O 3.65 0.28 10.20", "O 0.26 0.43 10.19", "O 0.09 6.94 10.19", "O 7.84 6.28 10.16", "O 9.67 3.37 10.05", "O 1.99 3.23 10.05", "O 8.03 0.04 10.04", "O 3.79 6.76 10.01", "O 5.87 3.46 9.94", "La -3.95 9.14 8.78", "La 1.96 5.61 8.73", "La 3.94 9.05 8.72", "La -2.01 5.64 8.70", "La 0.01 9.07 8.69", "La 5.88 5.64 8.69", "La 3.89 2.31 8.68", "La 7.86 2.27 8.67", "La 0.03 2.30 8.64", "O -1.99 7.96 8.16", "O 5.92 7.96 8.11", "O 1.96 7.93 8.07", "O 5.89 1.09 8.04", "O -0.02 4.58 8.04", "O 9.84 1.11 8.03", "O 3.91 4.55 7.98", "O 7.86 4.52 7.96", "O 1.96 1.11 7.96"]}, "run_times": ["r²SCAN+rVV10 relaxation of the starting surface in our DFT code, with other functionals' single points, 2 runs (108 atoms): 783 to 1,994 s each on 16 vCPUs (AMD EPYC, Intel Xeon).", "r²SCAN+rVV10 relaxations of a gas in our DFT code, with other functionals' single points, 3 runs (2 to 4 atoms): 187 to 800 s each on 8 vCPUs (AMD EPYC, Intel Xeon).", "relaxations with the treatment undone, on the learned potential PET-MAD-S (1.6): 30 s on 16 vCPUs (Intel Xeon 6975P-C).", "HSE06 single points in our DFT code, from r²SCAN+rVV10's states (108 atoms): 1,208 s on 32 vCPUs (Intel Xeon).", "basin hopping on the learned potentials PET-MAD-XS and PET-MAD-S (1.6), 5 runs (116 atoms): 1,451 to 3,349 s each on 16 vCPUs (AMD EPYC, Intel Xeon).", "random changes to structures, with no calculation: 7 s on 4 vCPUs (AMD EPYC).", "relaxations with a learned potential, and not DFT, 5 runs (116 atoms): 2 to 34 s each on one shared H100.", "r²SCAN+rVV10 relaxations of a coverage's candidates in our DFT code, with other functionals' single points, 2 runs (116 atoms): 1,500 to 9,207 s each on 16 vCPUs (AMD EPYC, Intel Xeon 6975P-C).", "r²SCAN+rVV10 relaxations of the surfaces that products leave behind, in our DFT code, with other functionals' single points (113 atoms): 4,893 s on 16 vCPUs (Intel Xeon 6975P-C).", "HSE06 single points in our DFT code, from r²SCAN+rVV10's states (116 atoms): 108 s on one H100."]}